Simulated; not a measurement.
{"formula": "SrGdF5", "space_group": "C2/c", "property": "band gap", "method": {"name": "HSE06, without phonons or spin–orbit coupling", "program": "dft", "known_error": "In our tests on 19 halides to which it gave over 6 eV, HSE06 was 2 eV narrower than the measured gap on average."}, "notes": ["HSE06 with spin–orbit coupling isn't set up here for magnets.", "The remaining notes are on the crystal's structure and ground state.", "r²SCAN can choose the wrong magnetic order, or give one to a crystal that really has none."], "caution": "The crystal's structure or ground state is in some doubt; see the notes after the results.", "structure": {"cell": {"a": 4.321, "b": 15.826, "c": 5.734, "beta": 93.15}, "sites": [["Sr", "4e", 0, 0.1779, 0.25], ["Gd", "4e", 0, 0.4233, 0.25], ["F", "4e", 0, 0.8732, 0.25], ["F", "8f", 0.0073, 0.3091, -0.002], ["F", "8f", 0.2381, 0.4602, 0.6053]], "relaxed_in": "r²SCAN", "starting_structure": "a calculated one, made by putting other elements into a structure from the Materials Project or the Crystallography Open Database and relaxing it with the learned potential PET-OMat"}, "values": {"band_gap_eV": 9.27, "gap_type": "direct", "valence_top_at": "Γ", "conduction_bottom_at": "Γ", "least_direct_gap_eV": 9.27, "band_gap_with_spin_orbit_eV": null}, "ground_state": {"method": "r²SCAN", "program": "dft", "energy_above_hull_meV_per_atom": 11, "band_gap_eV": 6.47, "magnetic_order": "antiferromagnetic", "kind_of_order_is_decided_in_this_method": false}, "notes_on_the_results": {"notes": ["The remaining notes are on the crystal's structure and ground state.", "The magnetic order is undecided, since the lowest states are too close to rank with confidence.", "The gap depends on the order: in r²SCAN and on the same k-points, another state, with a net moment of 7.0 μB per formula unit, has a gap that is 0.09 eV narrower."]}, "run_times": {"this_property": ["HSE06 single point with band energies (14 atoms, 36 k-points, bands at 4 k-points, spin-polarised): 1.7 min on 16 vCPUs (Intel Xeon)."]}}